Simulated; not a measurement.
{"formula": "RbBaPS4", "space_group": "Pnma", "property": "surface energy and band edges", "of": {"face": "(1 0 1)", "termination": "Rb, with 2 S at 0.19 Å beneath it as cut"}, "method": {"name": "r²SCAN+rVV10 on a slab, with HSE06 for the band edges that are marked so", "program": "dft", "known_error": "In our tests on ten faces, ionisation energies were on average 0.4 eV off in HSE06 and 0.8 in r²SCAN, and up to 1.1 and 1.7 too low (MgO), and seven faces' affinities 0.3 and 0.4 eV off on average, and up to 0.9 and 1.2; the surface energy is untested."}, "notes": ["The band edges are the crystal's own, and leave out the face's states in the gap.", "The cut breaks 9.8 Rb–S (3.52 to 3.83 Å), 5.9 Ba–S (3.33 to 3.34 Å) and 2.0 Ba–P (3.46 Å) bonds per nm², for the two new faces together.", "The slab is bare and stoichiometric. A learned potential (PET-OMat) chose its cut and starting positions, from which r²SCAN+rVV10 relaxed it, with its middle held. A reconstruction may have been missed.", "The remaining notes are on the crystal's structure and ground state.", "The gap in r²SCAN+rVV10 is typically 20 to 30% too narrow, by our tests."], "values": {"surface_energy_J_per_m2": 0.33, "ionisation_energy_eV": 4.95, "electron_affinity_eV": 2.43, "ionisation_energy_hse06_eV": 5.37, "electron_affinity_hse06_eV": 2.12, "gap_at_face_eV": 2.15, "filled_surface_states_above_valence_top_eV": 0.38, "tensile_surface_stress_averaged_over_directions_N_per_m": 0.0, "outer_atoms_move_out_from_slab_middle_A": {"Rb": 0.01}}, "structure": {"cell": {"a": 11.433, "b": 6.711, "c": 10.051}, "sites": [["Rb", "4c", 0.0853, 0.25, 0.1558], ["Ba", "4c", 0.1496, 0.25, 0.6041], ["P", "4c", 0.3153, 0.25, 0.892], ["S", "4c", 0.4095, 0.25, 0.0658], ["S", "4c", 0.4202, 0.25, 0.7266], ["S", "8d", 0.213, 0.0018, 0.8831]], "relaxed_in": "r²SCAN+rVV10", "starting_structure": "a calculated one from the Materials Project", "slab": {"atoms": 84, "thickness_A": 22.6, "surface_cell": {"a": 6.71, "b": 15.22, "gamma": 90.0}}}, "ground_state": {"method": "r²SCAN+rVV10", "program": "dft", "energy_above_hull_meV_per_atom": 0, "magnetic_order": "none"}, "run_times": {"this_property": ["The learned potential PET-OMat, first guess at the structure, which DFT may not use (28 atoms): 8 s on 4 vCPUs (Intel Xeon).", "The learned potential PET-OMat, screening and relaxations of candidate slabs, 3 runs (at most 128 atoms): from 90 s (1 face) to 13 min (14 faces) on 16 vCPUs (AMD EPYC), summing to 17 min.", "r²SCAN+rVV10 relaxation in a fixed cell, 6 runs (cell with vacuum): from 20 s (28 atoms, 6 k-points, 5 steps) to 55 s (84 atoms, 4 k-points, 5 steps) on 16 vCPUs (AMD EPYC), summing to 4.0 min.", "r²SCAN+rVV10 single point, 9 runs: from 9 s (28 atoms, 24 k-points) to 56 s (84 atoms, 4 k-points, cell with vacuum) on 16 vCPUs (AMD EPYC), summing to 3.7 min.", "r²SCAN+rVV10 single point, 3 runs (28 atoms): from 19 s (18 k-points) to 25 s (4 k-points, cell with vacuum) on 4 vCPUs (AMD EPYC), summing to 66 s.", "r²SCAN+rVV10 single point with band energies, 3 runs (cell with vacuum): from 35 s (56 atoms, 6 k-points, bands at 14 k-points) to 2.0 min (84 atoms, 6 k-points, bands at 14 k-points) on 16 vCPUs (AMD EPYC), summing to 4.2 min.", "r²SCAN+rVV10 single point with band energies, 2 runs (28 atoms, bands at 1 k-point): 19 s (12 k-points) and 22 s (18 k-points) on 4 vCPUs (AMD EPYC).", "HSE06 single point (28 atoms, 18 k-points): 35 s on 32 vCPUs (AMD EPYC).", "HSE06 single point, 3 runs (cell with vacuum): from 33 s (28 atoms, 4 k-points) to 72 s (56 atoms, 2 k-points) on 16 vCPUs (AMD EPYC), summing to 2.8 min.", "HSE06 single point with band energies (28 atoms, 18 k-points, bands at 1 k-point): 30 s on 32 vCPUs (AMD EPYC).", "Together these used 9.3 vCPU-hours.", "These runs were for 3 cuts of its faces together."]}}